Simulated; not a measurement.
{"material": "amorphous Si₈₄Sr₁₆ oxynitride with 74% N", "family": "silicate glasses and oxynitrides", "design": {"base": "Si", "second": "Sr", "second_percent": 16, "third": null, "third_percent": 0, "fourth": null, "fourth_percent": 0, "nitrogen": 74}, "nominal_atomic_percent": {"N": 42.42, "O": 14.9, "Si": 35.85, "Sr": 6.83}, "method": "One cell of this glass, which learned potentials quenched from the melt and DFT then relaxed. One cell's values scatter about the glass's. Springs kept the hot anions from pairing. So fast a quench leaves more disorder than a real glass has, and the composition may really crystallise or unmix. VASP then calculated the cells in r²SCAN+rVV10 at one k-point, without spin. A cell counts as relaxed if no force is over 0.15 eV/Å. A learned potential proposes how the ions follow a strain or a field, and directions in which it slides are pinned. That can leave one cell's modulus a fifth too high. The moduli are Voigt's averages, an upper bound. Neighbours are counted within 1.32 times the cation's usual distance to its three nearest anions, and their means are over the cations. The mean bond length averages each kind of bond's median. The formation energy is from the elements' crystals and molecules, whose runs had their own cutoff and k-meshes, with no correction. The electrons' responses are plain r²SCAN's. The spectrum is of independent electrons on a finer mesh, with the empty bands raised by HSE06's shift. Tauc's line is fitted where α is 30,000 to 200,000 per cm, and no gap is given where it ends well below the cells' lowest transitions. The index is at 633 nm, from ε∞ in a finite field, with that spectrum's dispersion.", "check_against_measurements": {"summary": "Against measurements on dense films and bulk glasses of oxides and oxynitrides, this method's mean error, and its root-mean-square error in a change, were: density 1% low and 5% (45 cases); Young's modulus 18% low and 21% (29 cases); index 1% high and 3% (34 cases); dielectric constant κ 3% low and 37% (76 cases); Tauc gap 13% low and 23% (31 cases, and 1 with no value). Over amorphous materials of all sorts, they were 1% high and 2% for 50 bond lengths, and 1% high and 13% for 53 coordination numbers. No formation energy or thermal conductivity was compared.", "properties": {"density": {"bar": "met", "least_change_taken_as_resolved": "12%"}, "Young's modulus": {"bar": "missed, with an error in a change of 21% (23% among films), against a bar of 11% and 64% for predicting no change", "least_change_taken_as_resolved": "26%"}, "refractive index": {"bar": "missed, with an error in a change of 4.1% among films, against a bar of 3.5% and 19% for predicting no change", "least_change_taken_as_resolved": "7%"}, "dielectric constant κ": {"bar": "missed, with an error in a change of 37% (45% among films), against a bar of 15% and 90% for predicting no change", "least_change_taken_as_resolved": "57%"}, "Tauc gap": {"bar": "missed, with an error in a change of 23%, against a bar of 9% and 39% for predicting no change", "least_change_taken_as_resolved": "26%"}, "mean bond length": {"bar": "missed, with an error in a change of 2.7% among films, against a bar of 2% and 22% for predicting no change", "least_change_taken_as_resolved": "4%"}, "mean coordination number": {"bar": "missed, with an error in a change of 13% (15% among films), against a bar of 10% and 69% for predicting no change", "least_change_taken_as_resolved": "17%"}}}, "atoms_in_the_cell": {"N": 42, "O": 16, "Si": 36, "Sr": 7}, "density_g_per_cm3": 3.128, "youngs_modulus_gpa": 141.195, "mean_coordination": 4.419, "mean_bond_length_angstrom": 1.981, "formation_energy_ev_per_atom": -1.577, "bulk_modulus_gpa": 99.017, "shear_modulus_gpa": 55.926, "failures": [], "structure_from_the_learned_potential": {"cubic_cell_side_angstrom": 10.956, "positions_angstrom": {"N": [[1.779, 7.135, 1.11], [0.707, 4.562, 1.864], [10.88, 2.407, 3.746], [6.148, 9.815, 3.816], [7.665, 6.253, 5.01], [5.089, 3.91, 8.518], [5.605, 6.675, 9.516], [2.785, 5.556, 5.555], [0.077, 3.46, 10.045], [10.476, 9.364, 7.516], [7.893, 9.151, 8.016], [8.533, 6.336, 2.23], [2.735, 3.204, 4.105], [10.257, 8.377, 0.831], [4.312, 0.457, 10.488], [3.289, 5.606, 2.731], [2.46, 3.659, 7.642], [10.343, 6.06, 10.922], [7.162, 4.953, 0.313], [1.665, 1.356, 5.954], [8.036, 7.516, 10.515], [3.623, 9.141, 2.7], [3.027, 3.028, 10.434], [9.4, 3.729, 1.425], [3.026, 7.541, 7.374], [6.224, 1.131, 8.47], [1.931, 9.887, 1.057], [4.614, 9.449, 8.378], [3.38, 1.177, 1.977], [7.16, 0.942, 2.006], [5.404, 6.149, 6.761], [4.798, 7.493, 4.859], [2.947, 5.633, 9.48], [7.23, 3.726, 2.975], [1.571, 10.697, 3.801], [1.15, 7.882, 9.414], [5.301, 2.435, 3.487], [5.207, 4.884, 4.457], [8.823, 10.272, 10.218], [6.171, 9.486, 10.157], [6.446, 2.772, 6.077], [3.587, 9.681, 5.624]], "O": [[9.063, 0.841, 7.762], [0.527, 10.408, 9.781], [1.6, 1.524, 8.726], [7.463, 5.421, 8.555], [0.942, 5.914, 7.532], [8.668, 9.861, 2.261], [3.879, 0.805, 4.553], [4.011, 8.212, 0.08], [4.016, 1.644, 7.28], [0.65, 3.84, 5.803], [9.964, 7.418, 4.54], [2.076, 9.995, 7.762], [5.344, 2.709, 0.878], [8.348, 0.224, 4.579], [1.121, 1.397, 0.394], [9.752, 4.813, 3.97]], "Si": [[2.551, 0.073, 5.121], [3.971, 1.815, 0.381], [2.056, 6.685, 8.555], [1.847, 5.732, 2.028], [6.371, 2.381, 2.209], [4.648, 9.053, 4.185], [9.571, 9.965, 0.832], [3.384, 4.086, 9.029], [10.645, 4.414, 0.382], [6.034, 6.255, 5.132], [1.69, 4.768, 6.629], [5.308, 10.888, 9.283], [9.205, 10.255, 8.204], [0.801, 9.393, 8.569], [9.156, 7.057, 0.805], [5.8, 5.468, 8.205], [7.525, 10.761, 3.23], [7.997, 4.7, 1.77], [10.429, 3.757, 2.871], [3.506, 4.779, 4.18], [1.216, 2.627, 4.773], [0.694, 10.807, 0.37], [5.005, 8.305, 9.672], [0.469, 7.409, 10.936], [8.969, 6.307, 3.936], [7.727, 9.047, 9.707], [3.888, 6.729, 6.162], [2.871, 8.474, 1.251], [3.373, 9.197, 7.247], [5.516, 2.413, 7.539], [6.126, 3.476, 4.513], [2.569, 10.617, 2.472], [1.371, 2.427, 10.093], [7.185, 6.119, 10.087], [2.41, 1.971, 7.392], [3.743, 1.974, 3.462]], "Sr": [[10.374, 9.731, 4.476], [6.542, 10.623, 6.304], [5.48, 10.187, 1.344], [8.357, 1.979, 9.997], [4.626, 5.176, 0.619], [9.21, 7.086, 7.04], [9.064, 2.329, 5.71]]}}, "structure_relaxed_by_dft": {"cubic_cell_side_angstrom": 10.944, "positions_angstrom": {"N": [[1.775, 7.109, 1.11], [0.741, 4.511, 1.845], [10.875, 2.366, 3.739], [6.133, 9.802, 3.746], [7.676, 6.201, 5.016], [5.069, 3.906, 8.512], [5.604, 6.665, 9.489], [2.768, 5.545, 5.531], [0.067, 3.446, 10.016], [10.366, 9.385, 7.541], [7.824, 9.265, 8.013], [8.517, 6.341, 2.227], [2.766, 3.169, 4.102], [10.253, 8.375, 0.826], [4.359, 0.548, 10.444], [3.309, 5.591, 2.725], [2.443, 3.649, 7.631], [10.338, 6.046, 10.921], [7.159, 4.94, 0.298], [1.658, 1.332, 5.956], [8.049, 7.506, 10.469], [3.602, 9.116, 2.703], [3.022, 3.051, 10.436], [9.394, 3.71, 1.413], [3.019, 7.517, 7.361], [6.217, 1.142, 8.496], [1.959, 9.885, 1.025], [4.563, 9.445, 8.388], [3.409, 1.154, 1.982], [7.186, 0.95, 1.925], [5.39, 6.119, 6.744], [4.821, 7.471, 4.847], [2.935, 5.639, 9.474], [7.207, 3.736, 2.962], [1.55, 10.662, 3.79], [1.13, 7.876, 9.391], [5.377, 2.315, 3.546], [5.206, 4.833, 4.484], [8.808, 10.275, 10.223], [6.152, 9.46, 10.158], [6.452, 2.786, 6.115], [3.585, 9.638, 5.61]], "O": [[9.099, 0.963, 7.858], [0.523, 10.408, 9.757], [1.643, 1.501, 8.739], [7.462, 5.416, 8.522], [0.922, 5.902, 7.512], [8.685, 9.859, 2.275], [3.856, 0.762, 4.559], [4.022, 8.183, 0.096], [4.031, 1.637, 7.271], [0.65, 3.818, 5.776], [9.96, 7.405, 4.549], [2.004, 9.948, 7.679], [5.306, 2.754, 0.933], [8.286, 0.274, 4.568], [1.13, 1.412, 0.408], [9.762, 4.792, 3.938]], "Si": [[2.523, 0.036, 5.126], [3.953, 1.861, 0.409], [2.037, 6.678, 8.534], [1.859, 5.702, 2.02], [6.377, 2.373, 2.204], [4.638, 9.024, 4.161], [9.589, 9.971, 0.845], [3.358, 4.092, 9.02], [10.646, 4.406, 0.379], [6.045, 6.222, 5.132], [1.677, 4.757, 6.606], [5.315, 10.833, 9.263], [9.16, 10.355, 8.272], [0.756, 9.376, 8.554], [9.154, 7.056, 0.799], [5.794, 5.458, 8.198], [7.526, 10.772, 3.183], [7.999, 4.701, 1.755], [10.441, 3.724, 2.852], [3.493, 4.754, 4.173], [1.233, 2.6, 4.761], [0.706, 10.809, 0.357], [4.986, 8.279, 9.658], [0.468, 7.396, 10.924], [8.976, 6.283, 3.93], [7.717, 9.048, 9.725], [3.868, 6.714, 6.139], [2.859, 8.448, 1.248], [3.347, 9.171, 7.234], [5.505, 2.438, 7.548], [6.164, 3.442, 4.513], [2.56, 10.596, 2.466], [1.379, 2.427, 10.082], [7.193, 6.107, 10.062], [2.412, 1.957, 7.385], [3.788, 1.942, 3.477]], "Sr": [[10.316, 9.732, 4.472], [6.387, 10.728, 6.167], [5.441, 10.202, 1.339], [8.423, 2.038, 10.119], [4.62, 5.203, 0.6], [9.219, 7.069, 7.023], [9.134, 2.355, 5.777]]}}, "run_times": ["melt and quench on the learned potential PET-MAD-S 1.6 (with VASP's single points, to correct its pressure), 6 runs (101 to 103 atoms): 3,390 to 4,184 s each on 4 vCPUs (Intel Xeon).", "r²SCAN+rVV10 relaxation in VASP, 6 runs (101 to 103 atoms): 363 to 1,553 s each on 16 vCPUs (AMD EPYC, Intel Xeon).", "r²SCAN response to a field in VASP, 4 runs (101 to 103 atoms): 918 to 1,222 s each on 16 vCPUs (AMD EPYC, Intel Xeon).", "r²SCAN+rVV10 force constants in VASP, 4 runs (101 to 103 atoms): 419 to 800 s each on 16 vCPUs (AMD EPYC, Intel Xeon).", "r²SCAN+rVV10 elastic constants in VASP, 6 runs (101 to 103 atoms): 808 to 1,612 s each on 16 vCPUs (AMD EPYC).", "HSE06 levels in VASP, 4 runs (101 to 103 atoms): 151 to 218 s each on 16 vCPUs (AMD EPYC).", "r²SCAN optical spectrum in VASP, 4 runs (101 to 103 atoms): 521 to 800 s each on 16 vCPUs (AMD EPYC)."]}